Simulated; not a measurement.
{"formula": "YIrBN", "space_group": "P4/nmm", "property": "relaxed structure and formation energy", "method": {"name": "r²SCAN", "program": "dft", "known_error": "On compounds other than oxides and halides in our tests, it missed measured formation enthalpies by 0.06 eV per atom and volumes by 1.6% on average. Its competing phases and elements may have used any of our builds. Put on one zero, their energies agreed within 0.13 meV per atom in nine of ten, but about one magnetic run in fifty ended in another state."}, "notes": ["A learned potential took the relaxation's first steps, and DFT finished it. No distortion of lower symmetry was looked for, except any that an order of spins or orbitals brings, so the crystal may be unstable against one.", "The values with spin–orbit coupling rest on a further run, with no atom moved. All the others leave it out.", "The hull is built from a list of measured and predicted phases of these elements, in the same method. Most of those were relaxed by a learned potential and then loosely by DFT, which in a few left the potential's cell as it was.", "In our tests the cohesive energies of 22 transition metals missed by 0.4 eV per atom on average, and a compound carries its elements' errors in proportion.", "The states at the Fermi level are averaged over about 0.1 eV.", "Our list of phases has no other structure of this formula, so none was compared."], "values": {"formation_energy_eV_per_atom": -1.295, "energy_above_hull_meV_per_atom": 0, "cohesive_energy_eV_per_atom": 6.85, "band_gap_eV": 0.0, "states_at_fermi_level_per_eV_per_atom": 0.13, "unenhanced_sommerfeld_coefficient_mJ_per_K2_per_mol_of_atoms": 0.31, "density_g_per_cm3": 9.82, "volume_Å3_per_atom": 12.93, "magnetic_order": "none", "formation_energy_with_spin_orbit_eV_per_atom": -1.292, "band_gap_with_spin_orbit_eV": 0.0, "states_at_fermi_level_with_spin_orbit_per_eV_per_atom": 0.15, "dimensions_of_bonding": 3, "is_polar": false, "nearest_neighbours_Å": {"B–N": 1.5, "Ir–B": 2.19, "Y–N": 2.27}, "neighbours": {"Y": "5 N (1 at 2.27 and 4 at 2.64 Å), 4 B at 2.96 Å, 4 Ir at 3.13 Å and 4 Y at 3.57 Å", "Ir": "4 B at 2.19 Å, 4 Ir at 2.64 Å and 4 Y at 3.13 Å [IrB₄ tetrahedron, angles 106 to 116°]", "B": "1 N at 1.50 Å and 4 Ir at 2.19 Å", "N": "1 B at 1.50 Å and 5 Y (1 at 2.27 and 4 at 2.64 Å)"}, "lowest_mixture_of_other_formulas": [{"formula": "Y3Ir8B6", "space_group": "Fmmm", "share_of_atoms": 0.327, "formation_energy_eV_per_atom": -0.811, "structure_is_by_analogy": true}, {"formula": "YN", "space_group": "Fm-3m", "share_of_atoms": 0.308, "formation_energy_eV_per_atom": -1.959, "structure_is_from": "the Materials Project"}, {"formula": "BN", "space_group": "P6_3/mmc", "share_of_atoms": 0.192, "formation_energy_eV_per_atom": -1.379, "structure_is_from": "the Materials Project"}, {"formula": "Y2Ir5B2", "space_group": "R-3m", "share_of_atoms": 0.173, "formation_energy_eV_per_atom": -0.815, "structure_is_by_analogy": true}], "energy_above_that_mixture_meV_per_atom": -20}, "structure": {"origin_choice": 2, "cell": {"a": 3.729, "c": 7.439}, "sites": [["Y", "2c", 0.25, 0.25, 0.3377], ["Ir", "2a", 0.75, 0.25, 0], ["B", "2c", 0.25, 0.25, 0.8444], ["N", "2c", 0.25, 0.25, 0.6433]], "relaxed_in": "r²SCAN", "before_relaxation": {"source": "a calculated one from the Open Quantum Materials Database", "space_group": "P4/nmm", "origin_choice": 2, "cell": {"a": 3.752, "c": 7.441}, "sites": [["Y", "2c", 0.25, 0.25, 0.3377], ["Ir", "2a", 0.75, 0.25, 0], ["B", "2c", 0.25, 0.25, 0.8448], ["N", "2c", 0.25, 0.25, 0.6441]]}}, "notes_on_the_results": {"notes": ["Through its 5 N, Y shares edges with 8 Y, and corners with 4 Y (Y–N–Y 174°). That count leaves out Ir and B.", "The formation energy is relative to hcp Y (ferromagnetic in r²SCAN, unlike the real metal; the moments lower that metal by about 40 meV per Y atom), fcc Ir, α-rhombohedral B and N₂ molecules.", "The relaxed crystal is itself among the listed phases, one from OQMD.", "No lower state came from starting with parallel spins.", "Its electrons could fill whole bands, but these overlap the next by at least 1.15 eV."]}, "run_times": {"relaxation_and_ground_state": ["The learned potential PET-MAD, first guess at the structure, which DFT may not use (8 atoms): 14 s on 4 vCPUs (AMD EPYC).", "r²SCAN single point, 5 runs (8 atoms): from 7 s (100 k-points, spin-polarised) to 14 s (968 k-points) on 4 vCPUs (AMD EPYC), summing to 48 s.", "r²SCAN relaxation (8 atoms, 384 k-points, 6 steps): 19 s on 4 vCPUs (AMD EPYC).", "r²SCAN single point with band energies (8 atoms, 432 k-points, bands at 205 k-points): 17 s on 4 vCPUs (AMD EPYC).", "r²SCAN single point with density of states (8 atoms, 216 k-points, 1,728-point k-mesh for the density of states): 11 s on 4 vCPUs (AMD EPYC).", "r²SCAN+SOC single point with density of states (8 atoms, 216 k-points, 1,728-point k-mesh for the density of states): 12 s on 16 vCPUs (AMD EPYC).", "Together these used 10 vCPU-minutes."]}}